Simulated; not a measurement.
{"formula": "Sr2TaVO6", "space_group": "I4/m", "property": "effective masses", "method": {"name": "r²SCAN+U without spin–orbit coupling or phonons, as the bare bands' conductivity masses, averaged over each edge's carriers at 300 K", "program": "The DFT code and BoltzTraP2 26.3.1"}, "notes": ["A carrier's mass is the harmonic mean over directions.", "The distance to the next band is the least at one k-point, among the states within 0.1 eV of the edge.", "The moments are held in their order, which a real crystal may have lost at 300 K. Another order, even of nearly the same energy, can halve or double a heavy mass.", "Values are capped at 50 mₑ. A heavier mass is only rough, and the interpolation's noise can make it far too light.", "These masses can depend strongly on the U, and with the same U two codes differed by a quarter in one of our tests. Real carriers in such a crystal may hop as small polarons, which are left out.", "The remaining notes are on the crystal's structure and ground state.", "In our tests on oxides, the gap in r²SCAN with a U missed measured ones by 0.5 eV on average, and was about as often too wide as too narrow.", "r²SCAN+U can choose the wrong magnetic order, or give one to a crystal that really has none.", "With a U, an order of the d orbitals can distort a crystal far more than it really does."], "caution": "Some of these results are doubtful; see the notes after them.", "values": {"electron_mass_mₑ": 0.73, "electron_masses_by_direction_mₑ": {"in the ab plane": 0.49, "along c": "over 50"}, "electron_density_of_states_mass_mₑ": 1.8, "effective_density_of_conduction_states_at_300_K_per_cm3": 5.8e+19, "distance_to_the_next_conduction_band_of_its_spin_eV": 0.81, "hole_mass_mₑ": 7.7, "hole_masses_by_direction_mₑ": {"in the ab plane": 7.0, "along c": 9.3}, "hole_density_of_states_mass_mₑ": 14, "effective_density_of_valence_states_at_300_K_per_cm3": 1.3e+21, "distance_to_the_next_valence_band_of_its_spin_eV": 0.0}, "structure": {"cell": {"a": 5.548, "c": 8.092}, "sites": [["Sr", "4d", 0, 0.5, 0.25], ["Ta", "2a", 0, 0, 0], ["V", "2b", 0, 0, 0.5], ["O", "4e", 0, 0, 0.2447], ["O", "8h", 0.2141, 0.286, 0]], "relaxed_in": "r²SCAN+U (U = 1 eV on V)", "starting_structure": "a calculated one from the Open Quantum Materials Database"}, "ground_state": {"method": "r²SCAN+U", "program": "dft", "energy_above_hull_meV_per_atom": 0, "magnetic_order": "antiferromagnetic"}, "notes_on_the_results": {"notes": ["Electrons: 0.49 mₑ in the ab plane and 1400 along c, with a harmonic mean of 0.73. Their density-of-states mass, with all bands and valleys, is 1.76 mₑ. At the edge's own wavevector, the next band of its spin lies 0.82 eV higher. Among the states within 0.1 eV of the edge, that vertical distance falls to about 0.81 eV.", "The gap of these bands, 0.77 eV, is well under HSE06's, 2.06, but HSE06 can overstate the gaps of such compounds, so either may be the nearer.", "The magnetic cell is twice as large as the crystal's primitive cell. That folds the bands, so the next band can be the same one, brought from another wavevector.", "The remaining notes are on the crystal's structure and ground state.", "The crystal's relaxation began in space group C2/m with 10 atoms in the primitive cell, and ended within 0.03 Å of the higher symmetry of space group I4/m.", "Against the structure on which the magnetic orders were first compared, the lowest one's relaxation strains the crystal by up to 1.8% and shifts atoms by up to 0.21 Å."], "on_the_method": {"known_error": "We have no test on magnets or on bands as narrow as its holes', whose masses depend strongly on the functional and the U, and whose real carriers often hop as small polarons."}}, "run_times": {"this_property": ["r²SCAN+U single point with band energies, 5 runs (20 atoms, 192 k-points, spin-polarised): from 38 s (bands at 110 k-points) to 83 s (bands at 320 k-points) on 16 vCPUs (AMD EPYC), summing to 4.9 min.", "BoltzTraP2, band interpolation and Boltzmann transport (20 atoms, 6 bands, 642 irreducible k-points): 7 s on 4 vCPUs (Intel Xeon).", "Together these used 79 vCPU-minutes."]}}